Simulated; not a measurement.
{"formula": "CsMnPO3F3", "space_group": "P2_1", "property": "a calculation that gave no result", "of": {"calculation": "magnetocrystalline anisotropy", "settings": {"functional": "r2SCAN", "self-consistent": false}}, "method": {"name": "magnetocrystalline anisotropy, for the crystal as relaxed in r²SCAN+U (U = 1.7 eV on Mn)", "program": "dft"}, "notes": ["The remaining notes are on the crystal's structure and ground state.", "In our tests on oxides, the gap in r²SCAN with a U missed measured ones by 0.5 eV on average, and was about as often too wide as too narrow.", "r²SCAN+U can choose the wrong magnetic order, or give one to a crystal that really has none."], "caution": "The crystal's structure or ground state is in some doubt; see the notes after the results.", "structure": {"cell": {"a": 7.595, "b": 9.949, "c": 7.667, "beta": 100.17}, "sites": [["Cs", "2a", 0.2345, 0, 0.2896], ["Cs", "2a", 0.2576, 0.2478, 0.7848], ["Mn", "2a", 0.0228, 0.8708, 0.7655], ["Mn", "2a", 0.2624, 0.6295, 0.4646], ["P", "2a", 0.1641, 0.632, 0.0518], ["P", "2a", 0.3959, 0.3523, 0.3598], ["O", "2a", 0.0394, 0.7115, 0.9119], ["O", "2a", 0.114, 0.4861, 0.0507], ["O", "2a", 0.1784, 0.7034, 0.2308], ["O", "2a", 0.2045, 0.3045, 0.357], ["O", "2a", 0.4156, 0.5046, 0.3656], ["O", "2a", 0.4782, 0.7773, 0.5017], ["F", "2a", 0.0036, 0.5151, 0.3972], ["F", "2a", 0.1259, 0.7594, 0.5583], ["F", "2a", 0.2337, 0.9386, 0.8778], ["F", "2a", 0.3176, 0.5404, 0.6736], ["F", "2a", 0.3559, 0.6426, 0.0067], ["F", "2a", 0.4404, 0.3103, 0.1759]], "relaxed_in": "r²SCAN+U (U = 1.7 eV on Mn)", "starting_structure": "a measured one from the Crystallography Open Database"}, "ground_state": {"method": "r²SCAN+U", "program": "dft", "energy_above_hull_meV_per_atom": 0, "magnetic_order": "antiferromagnetic", "kind_of_order_is_decided_in_this_method": false}, "notes_on_the_results": {"notes": ["The anisotropy is not settled, since the spins' response to spin–orbit coupling comes out unstable. An unstable response may be the method's fault, or the calculated collinear order may be no minimum.", "The remaining notes are on the crystal's structure and ground state.", "The magnetic order is undecided, since the lowest states are too close to rank with confidence.", "The gap depends on the order: in r²SCAN+U and on the same k-points, another state, with a net moment of 4.0 μB per formula unit, has a gap that is 0.22 eV narrower."]}, "run_times": {"this_calculation": ["r²SCAN single point with force-theorem magnetic anisotropy, stopped by an error, 3 runs (36 atoms, 20 k-points, spin-polarised): 3.0 to 4.5 min each on 16 vCPUs (AMD EPYC), summing to 11 min."]}}